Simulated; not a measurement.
{"material": "I4/m Nb₄N₅(100) on P6₃/mmc Ru(10-10)", "family": "joints between two conductors", "design": {"substrate": "Ru", "film": "Nb4N5", "fit": 1}, "method": "One abrupt interface between two stoichiometric slabs in vacuum, at 0 K, with the film strained to the substrate. Each crystal was relaxed beforehand in r²SCAN+rVV10 in VASP. The learned potential PET-MAD ranked its faces and endings, and with D3 chose the arrangement, and but for a ferromagnet set the film's thinning and inner displacements and each slab's far face, which DFT holds as they are. r²SCAN+rVV10 in our DFT code (PAW, 480 eV, dipole correction) relaxed up to 6 Å on each side of the interface, and the same atoms of each slab alone, for up to three pairs of endings. The values are those of the pair with the highest work of separation less what its two cuts cost in the potential.", "check_against_measurements": {"summary": "The works were compared with published values for 30 pairs. The 6 pairs of solid elements, whose values rest on estimated surface energies, were 0.27 J/m² off (root mean square), but the 24 of a metal on a carbide, nitride or boride, mostly measured as liquid drops and then raised by 28% (the median by which the solid metals' calculated surface energies exceed their liquids' measured surface tensions), were 1.3 J/m² too high on average, and their differences hardly beat predicting none (1.15 against 1.26 J/m²). The work functions of 41 faces, nearly all of elements, were 0.31 eV off, and 0.11 eV too low on average. Works between other compounds, and the distance, are unchecked. About a fifth of the library was added after this comparison: most of its magnets, ordered alloys and semimetals, every crystal of over 24 atoms, and those with Pr, Nd or a noble gas.", "properties": {"work of separation": {"bar": "missed, with an error in a change of 1.18 J/m², against a bar of 0.45 and 1.44 for predicting no change", "least_change_taken_as_resolved": "1.45 J/m²"}, "contact potential": {"bar": "missed, with an error in a change of 0.41 eV, against a bar of 0.30 and 0.82 for predicting no change", "least_change_taken_as_resolved": "0.45 eV"}}}, "known_limit": "Where a line on other endings gives only their values, their warnings weren't printed. Such an ending may have a field, charge in its bands, next to no gap or rearranged atoms, as about half of those in a test of junctions did.", "warnings": ["Nothing tests whether the two crystals would react, or whether this interface could be grown. Other faces, endings or oxygen contents can give very different values."], "substrate": {"formula": "Ru", "space_group": "P6_3/mmc", "lattice_lengths_A": [2.699, 2.699, 4.267], "face": "(10-10)", "cells_in_the_ending": 1, "outer_planes_before_relaxing": "Ru, Ru at 0.8 Å, Ru at 2.3 Å", "bare_work_function_eV": 4.87}, "film": {"formula": "Nb4N5", "space_group": "I4/m", "lattice_lengths_A": [6.866, 6.866, 4.275], "face": "(100)", "cells_in_the_ending": 1, "outer_planes_before_relaxing": "NbN, NbN at 0.8 Å, NbN at 1.4 Å, NbN at 2.1 Å", "bare_work_function_eV": 3.2}, "fit": "2 cells of Nb₄N₅(100) on 5 of Ru(10-10), with [001] along [0001], in 57.6 Å² and 122 atoms; the film is strained by −0.2% and −1.7% in the plane and +0.9% along its normal", "values": {"work_of_separation_J_per_m2": 3.44, "shortest_distance_across_A": 2.01, "contact_potential_eV": -1.67}, "standard_errors": {"work_of_separation_J_per_m2": 0.03, "contact_potential_eV": 0.05, "shortest_distance_across_A": 0.01}, "definitions": {"work_of_separation_J_per_m2": "The energy to part the interface into two relaxed slabs, with the film still strained.", "shortest_distance_across_A": "The shortest distance between an atom of the substrate and one of the film.", "contact_potential_eV": "The film's work function less the substrate's, on the bare faces that join.", "standard_errors": "Rough allowances for tied endings, a field in a slab or charge in r²SCAN's bands. They aren't statistical, and leave out the method's own error."}, "search": ["the learned potential PET-MAD, with D3's dispersion, relaxed 30 placings of 3 pairs of endings, and has a work of separation of 3.14 J/m² for this one", "Ru ends, before relaxing and in one cell of its face, in Ru, Ru at 0.8 Å, Ru at 2.3 Å", "Nb₄N₅ ends, before relaxing and in one cell of its face, in NbN, NbN at 0.8 Å, NbN at 1.4 Å, NbN at 2.1 Å"], "other_endings": ["in the same DFT with Nb₄N₅ ending in N, NbN at 0.7 Å, NbN at 1.4 Å, NbN at 2.0 Å, which ranks 0.16 J/m² behind: contact potential −0.44 eV and work of separation 3.28 J/m²", "in the same DFT with Nb₄N₅ ending in NbN, NbN at 0.8 Å, N at 1.5 Å, NbN at 2.2 Å, which ranks 0.21 J/m² behind: contact potential −1.77 eV and work of separation 3.38 J/m²", "another pair of endings ties with the first, in this ranking or in the potential's alone, so its values could have come first"], "bonding": "shortest distance across 2.01 Å (N–Ru, the film's atom first); contacts within 1.17 times their covalent radii and 0.7 Å of both atoms' shortest: N–Ru 5.2 per nm² at 2.01–2.17 Å, Nb–Ru 10.4 per nm² at 2.30–2.97 Å", "structure": {"cell_A": [[0.0, 4.267, 0.0], [-13.496, 0.0, 0.0], [0.0, 0.0, 38.4]], "symbols": "Ru Ru Ru Ru Ru Ru Ru Ru Ru Ru Ru Ru Ru Ru Ru Ru Ru Ru Ru Ru Ru Ru Ru Ru Ru Ru Ru Ru Ru Ru Ru Ru Ru Ru Ru Ru Ru Ru Ru Ru Ru Ru Ru Ru Ru Ru Ru Ru Ru Ru N N Nb N Nb Nb N Nb N N N Nb N Nb Nb N Nb N N N Nb N Nb Nb N Nb N N N Nb N Nb Nb N Nb N N N Nb N Nb Nb N Nb N N N Nb N Nb Nb N Nb N N N Nb N Nb Nb N Nb N N N Nb N Nb Nb N Nb N", "substrate_atoms": 50, "positions_from_the_learned_potential_A": [[-8.1, 3.2, 6.87], [-9.45, 1.06, 7.54], [-9.45, 3.2, 9.06], [-10.8, 1.06, 9.83], [-8.1, 3.2, 11.41], [-9.43, 1.07, 12.2], [-9.43, 3.2, 13.78], [-10.78, 1.07, 14.46], [-8.06, 3.2, 16.1], [-9.46, 1.07, 16.79], [-5.4, 3.2, 6.87], [-6.75, 1.06, 7.54], [-6.75, 3.2, 9.06], [-8.1, 1.06, 9.83], [-5.4, 3.2, 11.41], [-6.75, 1.07, 12.17], [-6.73, 3.2, 13.78], [-8.08, 1.07, 14.54], [-5.41, 3.2, 16.11], [-6.71, 1.07, 16.87], [-2.7, 3.2, 6.87], [-4.05, 1.06, 7.54], [-4.05, 3.2, 9.06], [-5.4, 1.06, 9.83], [-2.7, 3.2, 11.41], [-4.05, 1.07, 12.2], [-4.08, 3.2, 13.76], [-5.42, 1.07, 14.58], [-2.68, 3.2, 15.97], [-4.03, 1.07, 16.82], [-13.49, 3.2, 6.87], [-1.35, 1.06, 7.54], [-1.35, 3.2, 9.06], [-2.7, 1.06, 9.83], [-0.0, 3.2, 11.41], [-1.36, 1.07, 12.17], [-1.34, 3.2, 13.7], [-2.67, 1.07, 14.49], [-0.04, 3.2, 16.01], [-1.32, 1.06, 16.88], [-10.8, 3.2, 6.87], [-12.14, 1.06, 7.54], [-12.15, 3.2, 9.06], [-0.0, 1.06, 9.83], [-10.8, 3.2, 11.41], [-12.14, 1.07, 12.15], [-12.16, 3.2, 13.71], [-0.03, 1.07, 14.41], [-10.82, 3.2, 15.98], [-12.22, 1.07, 16.64], [-7.38, 3.21, 31.53], [-12.17, 1.07, 30.93], [-12.3, 3.2, 30.82], [-10.25, 3.2, 30.5], [-10.29, 1.06, 30.07], [-8.27, 3.21, 29.93], [-8.23, 1.07, 29.55], [-12.93, 1.06, 28.89], [-12.98, 3.2, 28.94], [-10.91, 1.06, 28.25], [-8.87, 3.2, 27.59], [-8.93, 1.07, 27.44], [-0.17, 1.06, 26.78], [-0.11, 3.2, 26.77], [-11.6, 1.06, 26.27], [-11.56, 3.2, 26.09], [-9.47, 3.2, 25.52], [-9.59, 1.07, 25.4], [-7.54, 3.2, 24.77], [-12.24, 1.06, 24.15], [-12.36, 3.19, 24.02], [-10.27, 3.2, 23.46], [-10.19, 1.06, 23.34], [-8.24, 3.19, 22.76], [-8.13, 1.06, 22.73], [-12.74, 1.06, 22.06], [-12.91, 3.19, 21.97], [-10.9, 1.06, 21.32], [-8.83, 3.19, 20.6], [-9.03, 1.06, 20.76], [-0.07, 1.05, 20.03], [-13.42, 3.19, 20.04], [-11.73, 1.05, 18.93], [-11.54, 3.19, 19.28], [-9.66, 3.19, 18.64], [-9.61, 1.05, 18.77], [-0.63, 3.21, 31.53], [-5.42, 1.07, 30.93], [-5.56, 3.2, 30.82], [-3.5, 3.2, 30.5], [-3.54, 1.06, 30.07], [-1.53, 3.21, 29.93], [-1.49, 1.07, 29.55], [-6.18, 1.06, 28.89], [-6.23, 3.2, 28.94], [-4.16, 1.06, 28.25], [-2.12, 3.2, 27.59], [-2.18, 1.07, 27.44], [-6.92, 1.06, 26.78], [-6.86, 3.2, 26.77], [-4.86, 1.06, 26.27], [-4.81, 3.2, 26.09], [-2.72, 3.2, 25.52], [-2.85, 1.07, 25.4], [-0.79, 3.2, 24.77], [-5.49, 1.06, 24.15], [-5.62, 3.19, 24.02], [-3.52, 3.2, 23.44], [-3.46, 1.06, 23.28], [-1.5, 3.2, 22.75], [-1.4, 1.06, 22.64], [-6.06, 1.06, 22.07], [-6.19, 3.19, 21.94], [-4.15, 1.06, 21.3], [-2.05, 3.19, 20.52], [-2.22, 1.06, 20.64], [-6.88, 1.06, 19.96], [-6.7, 3.19, 19.94], [-4.89, 1.05, 19.31], [-4.82, 3.19, 19.26], [-2.97, 3.2, 18.54], [-2.65, 1.06, 18.49]], "relaxed_positions_A": [[-8.1, 3.2, 6.87], [-9.45, 1.06, 7.54], [-9.45, 3.2, 9.06], [-10.8, 1.06, 9.83], [-8.1, 3.2, 11.41], [-9.43, 1.07, 12.2], [-9.44, 3.2, 13.78], [-10.8, 1.07, 14.48], [-8.08, 3.2, 16.13], [-9.47, 1.07, 16.75], [-5.4, 3.2, 6.87], [-6.75, 1.06, 7.54], [-6.75, 3.2, 9.06], [-8.1, 1.06, 9.83], [-5.4, 3.2, 11.41], [-6.75, 1.07, 12.18], [-6.74, 3.2, 13.77], [-8.08, 1.07, 14.56], [-5.42, 3.2, 16.09], [-6.71, 1.07, 16.94], [-2.7, 3.2, 6.87], [-4.05, 1.06, 7.54], [-4.05, 3.2, 9.06], [-5.4, 1.06, 9.83], [-2.7, 3.2, 11.41], [-4.06, 1.07, 12.2], [-4.08, 3.2, 13.76], [-5.42, 1.07, 14.57], [-2.68, 3.2, 15.96], [-4.03, 1.06, 16.81], [-13.49, 3.2, 6.87], [-1.35, 1.06, 7.54], [-1.35, 3.2, 9.06], [-2.7, 1.06, 9.83], [-0.0, 3.2, 11.41], [-1.36, 1.07, 12.17], [-1.34, 3.2, 13.71], [-2.67, 1.07, 14.49], [-0.04, 3.2, 16.03], [-1.35, 1.07, 16.88], [-10.8, 3.2, 6.87], [-12.14, 1.06, 7.54], [-12.15, 3.2, 9.06], [-0.0, 1.06, 9.83], [-10.8, 3.2, 11.41], [-12.14, 1.07, 12.15], [-12.16, 3.2, 13.71], [-0.02, 1.07, 14.42], [-10.83, 3.2, 16.0], [-12.23, 1.07, 16.68], [-7.34, 3.21, 31.57], [-12.13, 1.07, 30.98], [-12.27, 3.2, 30.87], [-10.21, 3.2, 30.54], [-10.25, 1.07, 30.12], [-8.24, 3.21, 29.98], [-8.2, 1.07, 29.6], [-12.89, 1.07, 28.94], [-12.94, 3.2, 28.99], [-10.87, 1.06, 28.3], [-8.83, 3.2, 27.64], [-8.89, 1.07, 27.49], [-0.14, 1.07, 26.83], [-0.07, 3.2, 26.82], [-11.57, 1.06, 26.32], [-11.52, 3.2, 26.14], [-9.43, 3.2, 25.57], [-9.56, 1.07, 25.44], [-7.5, 3.2, 24.82], [-12.2, 1.06, 24.19], [-12.33, 3.19, 24.07], [-10.23, 3.2, 23.52], [-10.18, 1.06, 23.34], [-8.21, 3.2, 22.82], [-8.09, 1.06, 22.76], [-12.68, 1.06, 22.1], [-12.91, 3.2, 21.98], [-10.88, 1.06, 21.32], [-8.79, 3.2, 20.59], [-8.99, 1.06, 20.79], [-0.04, 1.06, 20.02], [-13.38, 3.2, 20.03], [-11.69, 1.06, 18.92], [-11.53, 3.2, 19.24], [-9.62, 3.2, 18.61], [-9.56, 1.06, 18.76], [-0.6, 3.21, 31.57], [-5.38, 1.07, 30.98], [-5.52, 3.2, 30.87], [-3.46, 3.2, 30.54], [-3.5, 1.07, 30.12], [-1.49, 3.21, 29.98], [-1.45, 1.07, 29.6], [-6.15, 1.07, 28.94], [-6.19, 3.2, 28.99], [-4.12, 1.06, 28.3], [-2.08, 3.2, 27.64], [-2.14, 1.07, 27.49], [-6.88, 1.07, 26.83], [-6.82, 3.2, 26.82], [-4.82, 1.06, 26.32], [-4.78, 3.2, 26.14], [-2.68, 3.2, 25.57], [-2.81, 1.07, 25.44], [-0.75, 3.2, 24.82], [-5.45, 1.06, 24.19], [-5.58, 3.19, 24.07], [-3.48, 3.2, 23.49], [-3.42, 1.06, 23.31], [-1.45, 3.2, 22.8], [-1.37, 1.06, 22.66], [-6.01, 1.06, 22.1], [-6.19, 3.2, 21.97], [-4.14, 1.06, 21.32], [-2.0, 3.2, 20.52], [-2.23, 1.06, 20.67], [-6.85, 1.06, 19.99], [-6.67, 3.2, 19.96], [-4.88, 1.06, 19.27], [-4.78, 3.2, 19.35], [-2.94, 3.2, 18.51], [-2.66, 1.06, 18.5]], "largest_force_eV_per_A": 0.077}, "run_times": ["structure search with the learned potential PET-MAD and D3 (122 atoms): 193 s on 16 vCPUs (AMD EPYC).", "r²SCAN+rVV10 relaxation of a slab in our DFT code, 7 runs (50 to 122 atoms): 47 to 906 s each on 16 vCPUs (AMD EPYC, Intel Xeon).", "r²SCAN+rVV10 single point of a slab in our DFT code, 3 runs (122 atoms): 164 to 990 s each on 60 vCPUs (AMD EPYC, Intel Xeon).", "r²SCAN+rVV10 single point of a slab in our DFT code, 4 runs (50 to 72 atoms): 131 to 331 s each on 16 vCPUs (Intel Xeon)."]}